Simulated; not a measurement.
{"formula": "FeTe2", "space_group": "Pnnm", "property": "relaxed structure and ground state", "method": {"name": "AM05", "program": "VASP 6.6.1", "in_general": "The crystal is relaxed with density functional theory in VASP, a plane-wave PAW code, using AM05, a GGA functional, with spin. DFT starts from a learned potential's guess (PET-MAD or PET-OMat) where that lies near the starting structure, and from the starting structure too where the guess goes far. A few collinear magnetic orders are tried wherever a moment survives, and the relaxation keeps the starting symmetry unless such an order lowers it. All this is at 0 K, for perfectly ordered crystals, without zero-point energy, spin–orbit coupling, a Hubbard U or long-range dispersion forces. VASP gives the energies, forces and stresses, and our own optimiser moves the atoms and the cell, with the stress corrected for the finite cutoff."}, "structure": {"cell": {"a": 5.162, "b": 6.148, "c": 3.83}, "sites": [["Fe", "2a", 0, 0, 0], ["Te", "4g", 0.2286, 0.3604, 0]], "relaxed_in": "AM05", "starting_structure": "a calculated one from the Materials Project", "before_relaxation": {"space_group": "Pnnm", "cell": {"a": 5.244, "b": 6.243, "c": 3.874}, "sites": [["Fe", "2a", 0, 0, 0], ["Te", "4g", 0.2243, 0.3628, 0]]}}, "values": {"volume_Å3_per_atom": 20.26, "density_g_per_cm3": 8.5, "formation_energy_eV_per_atom": -0.234, "band_gap_eV": 0.0, "magnetic_order": "none"}, "notes_on_the_results": {"notes": ["Relaxed FeTe₂: space group Pnnm, 6 atoms in the primitive cell, 20.26 Å³ per atom, 8.50 g/cm³", "Neighbours: Fe has 6 Te (2 at 2.51 and 4 at 2.52 Å) [FeTe₆ octahedron, angles 81 to 99°]. Te has 3 Fe (1 at 2.51 and 2 at 2.52 Å) and 1 Te at 2.92 Å. The shortest Fe–Fe distance is 3.83 Å.", "Formation energy: −0.234 eV per atom, from hcp Fe (space group P6_3/mmc, antiferromagnetic in AM05, unlike the real metal; AM05 puts this form 46 meV per atom lower than bcc Fe) and trigonal Te (space group P3_121).", "Magnetism: no moments. No lower state came from starting with parallel or opposed spins.", "Band gap (AM05): none, or under 0.05 eV, as the valence and conduction bands touch or nearly do. They are at most 0.01 eV apart, and the search goes no further. The density of states at the Fermi level, averaged over about 0.1 eV, is 0.05 per eV per atom."]}, "run_times": {"this_calculation": ["The learned potential PET-OMat, first guess at the structure, which DFT may not use (6 atoms): 9 s on 4 vCPUs (AMD EPYC).", "VASP, AM05 single point, 11 runs: from 25 s (6 atoms, 200 k-points, light settings) to 2.8 min (12 atoms, 90 k-points, spin-polarised, light settings) on 16 vCPUs, summing to 14 min.", "The learned potential PET-OMat, finite-difference Hessian to precondition DFT's relaxation (6 atoms): 9 s on 4 vCPUs (Intel Xeon).", "VASP, AM05 relaxation (6 atoms, 160 k-points, 4 steps): 1.7 min on 16 vCPUs (AMD EPYC).", "VASP, AM05 single point with band energies (6 atoms, 200 k-points, bands at 728 k-points): 3.0 min on 16 vCPUs (AMD EPYC).", "Together these used 5.0 vCPU-hours."]}}